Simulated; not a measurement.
{"formula": "Sc6Pt2S", "space_group": "P2_1/c", "property": "orbital make-up of the electronic states", "method": {"name": "r²SCAN, with Löwdin's projections of the states", "program": "our DFT code", "known_error": "In our tests on 61 crystals, our DFT code and VASP agreed within 0.05 eV on a centre and 1 point on a share nine times in ten, but another choice of orbitals often changes a share by 10 to 60% of itself, and typically moves a centre by 0.1 eV, or by 0.3 for an early metal's d and 0.7 for a metal's p."}, "notes": ["Our DFT code projects the states on free atoms' orbitals, made orthogonal by Löwdin's method, and our own script averages over energy, so counts and shares are approximate.", "A shell's centre is the mean energy of the middle 80% of its filled states, over all its element's atoms, and its marks are the means around their 10% and 90% points. Its count includes its share of the bonds, so a formally empty shell has one too.", "Energies are from the Fermi level, and states are counted down to −12 eV, or −17 for Sc 3d and S 3p. A shell may have gaps between its marks, so its centre is a mean and needn't be a level. Weight in a distant band can pull a mark far out, and the centre too.", "Densities of states are of both spins, and are converged to about 5%, except beside narrow peaks and in dips. Those at the Fermi level are averaged over about 0.1 eV, so beside a steep edge they take in its tail.", "The rest of the states lies in shells that aren't named, such as most elements' outer s, or in no orbital, as between the atoms. Most metals' empty p shells aren't projected on, so their neighbours' counts and shares take in part of that weight.", "The d shell of Sc is wide enough to take in part of the neighbours' states, so its weight in the filled states and at the Fermi level can be too high.", "These states are calculated without spin–orbit coupling, which would split Pt 5d."], "caution": "The crystal's structure or ground state is in some doubt; see the notes after the results.", "structure": {"cell": {"a": 6.114, "b": 6.681, "c": 10.97, "beta": 121.8}, "sites": [["Sc", "4e", 0.1194, 0.0372, 0.2563], ["Sc", "4e", 0.2539, 0.6717, 0.0661], ["Sc", "4e", 0.3991, 0.1891, 0.0651], ["Pt", "4e", 0.3077, 0.1041, 0.7606], ["S", "2a", 0, 0, 0]], "relaxed_in": "r²SCAN", "starting_structure": "a calculated one from the Alexandria database"}, "values": {"filled_shells": {"Sc 3d": {"electrons_per_atom": 1.8, "centre_eV": -1.81, "lower_mark_eV": -4.9, "upper_mark_eV": -0.2}, "Pt 5d": {"electrons_per_atom": 9.0, "centre_eV": -3.78, "lower_mark_eV": -4.2, "upper_mark_eV": -3.4}, "S 3p": {"electrons_per_atom": 4.7, "centre_eV": -5.36, "lower_mark_eV": -6.1, "upper_mark_eV": -3.2}}, "states_at_the_fermi_level_per_eV_per_atom": 0.85, "mean_states_per_eV_per_atom_in_ranges_from_the_fermi_level": {"−1.5 to 0 eV": 0.7, "−0.3 to 0 eV": 0.91, "0 to 0.3 eV": 0.93, "0 to 1.5 eV": 0.99}, "shares_at_the_fermi_level_percent": {"Sc 3d": 76, "Pt 5d": 4, "S 3p": 1, "the rest": 20}, "states_at_the_fermi_level_per_eV_per_atom_of_its_element": {"Sc 3d": 0.97, "Pt 5d": 0.14, "S 3p": 0.042}}, "ground_state": {"method": "r²SCAN", "program": "our DFT code", "energy_above_hull_meV_per_atom": 82, "magnetic_order": "ferromagnetic", "kind_of_order_is_decided_in_this_method": false}, "notes_on_the_results": {"notes": ["Within 1.5 eV of the Fermi level the density of states, per eV and atom and averaged over about 0.1 eV, is highest (1.32) at +1.30 eV. Within 1.5 eV of the Fermi level it is lowest (0.34) at the lower end of that range.", "The remaining notes are on the crystal's structure and ground state.", "The magnetic order is undecided, since a rougher run with opposed spins, which are slight within the atomic spheres, ended near or below parallel spins and wasn't followed up. DFT often gives a metal weak moments that the real one lacks, so this one's may not be real."]}, "run_times": {"this_property": ["Our DFT code, r²SCAN single point with density of states (18 atoms, 144 k-points, 770-point k-mesh for the density of states, spin-polarised): 6.2 min on 16 vCPUs (Intel Xeon)."]}}